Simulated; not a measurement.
{"formula": "LiAg3Ru2O6", "space_group": "C2/m", "property": "band gap", "method": {"name": "HSE06, without phonons or spin–orbit coupling", "program": "dft", "known_error": "In our one test on a magnet of a 4d or 5d metal HSE06's gap was about 2 eV wider than the measured one, and in 44 magnetic insulators of 3d metals it missed by 0.7 eV on average."}, "notes": ["The least direct gap is taken within one spin.", "HSE06's band edges were sought on its k-mesh, at points where the ground state's bands lie at or near their edges, and where its own levels pointed to a narrower gap. So a place that symmetry doesn't fix is usually taken from those bands, and is only rough.", "Coordinates of k are in the reciprocal axes of the conventional cell.", "The remaining notes are on the crystal's structure and ground state.", "Without a U, r²SCAN can turn an insulating oxide or halide with moments into a metal.", "r²SCAN can give a metal moments that are too large, or that the real one lacks, and can choose the wrong order."], "caution": "Some of these results are doubtful; see the notes after them.", "structure": {"cell": {"a": 5.174, "b": 8.957, "c": 6.569, "beta": 105.13}, "sites": [["Li", "2a", 0, 0, 0], ["Ag", "2d", 0, 0.5, 0.5], ["Ag", "4h", 0, 0.1682, 0.5], ["Ru", "4g", 0, 0.3331, 0], ["O", "4i", 0.4059, 0, 0.1684], ["O", "8j", 0.1187, 0.1742, 0.8318]], "relaxed_in": "r²SCAN", "starting_structure": "a measured one from the Crystallography Open Database"}, "values": {"band_gap_eV": 1.19, "gap_type": "indirect", "valence_top_at": "near k = (0.11, 0.01, 0.46)", "conduction_bottom_at": "near k = (0.2, 1, 0.36)", "least_direct_gap_eV": 1.43, "least_direct_gap_at": "near k = (0.2, 1, 0.36)"}, "measured": ["Measured: band gap 0.1 eV (powder, optical conductivity)."], "ground_state": {"method": "r²SCAN", "program": "dft", "energy_above_hull_meV_per_atom": 0, "band_gap_eV": 0.0, "magnetic_order": "ferromagnetic", "kind_of_order_is_decided_in_this_method": false}, "notes_on_the_results": {"notes": ["Both edges belong to the minority spin.", "HSE06 can hold up moments and open a false gap in a compound of a 4d or 5d metal that is really a metal, as many ruthenates and molybdates are.", "The structure was relaxed as a metal's, since r²SCAN leaves it no gap.", "The remaining notes are on the crystal's structure and ground state.", "The magnetic order is undecided, since the lowest states are too close to rank with confidence.", "The ground state leaves out spin–orbit coupling, which is strong on Ru, and can change or remove the moments, and with them the order and any gap."]}, "run_times": {"this_property": ["HSE06 single point with band energies (12 atoms, 96 k-points, bands at 11 k-points, spin-polarised): 63 s on 16 vCPUs (AMD EPYC)."]}}